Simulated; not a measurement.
{"formula": "NbRh", "space_group": "Pmma", "property": "surface energy and work function", "of": {"face": "(0 0 1)", "termination": "Rh, with 2 Nb at 0.66 Å beneath it as cut"}, "method": {"name": "r²SCAN on a slab", "program": "dft", "known_error": "In our r²SCAN tests, work functions were 0.2 eV too low on average and up to 0.7 (37 faces of 16 crystals), and five elements' mean surface energies within 21% of measurement; compounds' are untested."}, "notes": ["The surface stress is rough: in our test on one face of a metal, it went from 0.8 to 1.9 N/m with the mesh and the thickness.", "The cut breaks 30.8 Nb–Rh (2.75 to 2.79 Å), 10.3 Rh–Rh (2.88 Å) and 5.1 Nb–Nb (2.84 Å) bonds per nm², for the two new faces together.", "The slab is bare and stoichiometric. A learned potential (PET-OMat) chose its cut and starting positions, from which r²SCAN relaxed it. A reconstruction may have been missed, and no other thickness was tried."], "caution": "The crystal's structure or ground state is in some doubt; see the notes after the results.", "structure": {"cell": {"a": 13.673, "b": 2.845, "c": 4.826}, "sites": [["Nb", "2e", 0.25, 0, 0.047], ["Nb", "4i", 0.0846, 0, 0.6708], ["Rh", "2f", 0.25, 0.5, 0.5347], ["Rh", "4j", 0.0827, 0.5, 0.1728]], "relaxed_in": "r²SCAN", "starting_structure": "a calculated one from the Materials Project", "slab": {"atoms": 36, "thickness_A": 14.5, "surface_cell": {"a": 2.85, "b": 13.67, "gamma": 90.0}}}, "values": {"surface_energy_J_per_m2": 2.41, "work_function_eV": 4.52, "tensile_surface_stress_averaged_over_directions_N_per_m": 1.5, "outer_atoms_move_out_from_slab_middle_A": {"Rh": -0.17}}, "ground_state": {"method": "r²SCAN", "program": "dft", "energy_above_hull_meV_per_atom": 5, "magnetic_order": "none"}, "notes_on_the_results": {"notes": ["Another cut of this face gives 2.4 J/m².", "The remaining notes are on the crystal's structure and ground state.", "Another structure of this formula, a measured one (COD 2310202) in space group P4/mmm, lies 5 meV per atom below the crystal."]}, "run_times": {"this_property": ["The learned potential PET-OMat, first guess at the structure, which DFT may not use (12 atoms): 7 s on 4 vCPUs (AMD EPYC).", "The learned potential PET-OMat, screening and relaxations of candidate slabs, 3 runs (at most 112 atoms): from 64 s (1 face) to 2.3 min (14 faces) on 16 vCPUs (AMD EPYC), summing to 4.6 min.", "r²SCAN relaxation in a fixed cell, 4 runs (cell with vacuum): from 21 s (12 atoms, 104 k-points, 8 steps) to 51 s (36 atoms, 39 k-points, 7 steps) on 16 vCPUs (AMD EPYC), summing to 2.6 min.", "r²SCAN single point, 7 runs: from 12 s (12 atoms, 228 k-points, cell with vacuum) to 47 s (36 atoms, 76 k-points, cell with vacuum) on 16 vCPUs (AMD EPYC), summing to 3.2 min.", "Together these used 2.8 vCPU-hours.", "These runs were for 4 cuts of its faces together."]}}